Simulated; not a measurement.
{"formula": "Sc7Fe2Te2", "space_group": "Imm2", "property": "magnetic moments under pressure", "method": {"name": "r²SCAN, from cells of slightly less and more volume with the shape and atoms relaxed, at 0 K", "program": "dft", "known_error": "In our tests of r²SCAN on three strongly magnetic metals, the net moment's fall with pressure was within 12% of the measured one in two of them, but three times too small in YFe₂, and in 29 crystals whose d ln m/d ln V was 1 or more, another meta-GGA found no magnetic order in half, and typically differed by a factor of two in the rest."}, "notes": ["The values leave out spin–orbit coupling.", "The remaining notes are on the crystal's structure and ground state.", "r²SCAN can give a metal moments that are too large, or that the real one lacks, and can choose the wrong order."], "structure": {"cell": {"a": 3.758, "b": 14.429, "c": 8.878}, "sites": [["Sc", "2a", 0, 0, 0], ["Sc", "4d", 0, 0.1369, 0.4133], ["Sc", "4d", 0, 0.3125, 0.6335], ["Sc", "4d", 0, 0.3525, 0.2632], ["Fe", "4d", 0, 0.2292, 0.9383], ["Te", "2a", 0, 0, 0.6618], ["Te", "2b", 0, 0.5, 0.7639]], "relaxed_in": "r²SCAN", "starting_structure": "a guess, made by putting other elements into a structure that a learned potential had relaxed, and scaling its cell"}, "values": {"log_moment_slope_with_log_volume": 1.29, "hydrostatic_bulk_modulus_GPa": 69.5}, "ground_state": {"method": "r²SCAN", "program": "dft", "energy_above_hull_meV_per_atom": 61, "magnetic_order": "ferromagnetic"}, "notes_on_the_results": {"notes": ["With 2% less and more volume (steps of 0.02 in ln V), and the shape and atoms relaxed, in the same magnetic order, the pressure changes by +1.45 and −1.33 GPa, which is a bulk modulus of 69.5 GPa. Each 1% of volume changes a by 0.36%, b by 0.28% and c by 0.36%.", "The integral of the spin density's size, which is 0.80 μB per atom, changes by −2.66% when squeezed and by +2.51% when stretched, so d ln m/d ln V is 1.29. The net moment changes by −0.017 and +0.022 μB per formula unit."]}, "run_times": {"this_property": ["r²SCAN relaxation in a fixed cell, 6 runs (11 atoms, 432 k-points, spin-polarised): from 2.1 min (3 steps) to 4.9 min (4 steps) on 16 vCPUs (Intel Xeon), summing to 17 min."]}}